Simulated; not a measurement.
{"formula": "PbVO3", "space_group": "P4mm", "property": "altermagnetism and spin splitting", "method": {"name": "r²SCAN+U (U = 1 eV on V)", "program": "dft", "known_error": "Its classing of a given order agreed with a second analysis for all 137 antiferromagnets in our tests, so it is as sure as the calculated order and structure."}, "notes": ["These values belong to the calculated collinear order, which may well not be the real one, and another order would have others.", "The values leave out spin–orbit coupling.", "The remaining notes are on the crystal's structure and ground state.", "The measured crystal that matches it was made under high pressure, and may be only metastable at normal pressure.", "r²SCAN+U can choose the wrong magnetic order, or give one to a crystal that really has none.", "A U can give moments to a compound with one d electron that really has none, as it does the metal SrVO₃, and VO₂, whose ions really pair."], "structure": {"cell": {"a": 3.79, "c": 4.771}, "sites": [["Pb", "1a", 0, 0, 0], ["V", "1b", 0.5, 0.5, 0.4317], ["O", "1b", 0.5, 0.5, 0.7766], ["O", "2c", 0.5, 0, 0.3068]], "relaxed_in": "r²SCAN+U (U = 1 eV on V)", "starting_structure": "a measured one from the Crystallography Open Database"}, "values": {"is_altermagnet": false, "largest_spin_moment_within_a_sphere_μB": 0.71}, "ground_state": {"method": "r²SCAN+U", "program": "dft", "energy_above_hull_meV_per_atom": 15, "magnetic_order": "antiferromagnetic"}, "notes_on_the_results": {"notes": ["In the calculated order, spins are opposed in all of the V–V pairs at 3.79 Å and in all at 4.77 Å. The real crystal's pattern can be another.", "It isn't an altermagnet, since a translation takes one spin's atoms to the other's, which makes the two spins' bands the same at every k-point. None of the orders that were searched is one."]}}